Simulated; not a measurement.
{"formula": "Ca3La3Ge4", "space_group": "Amm2", "property": "plasma frequency and Fermi velocity", "method": {"name": "r²SCAN", "program": "The DFT code and BoltzTraP2 26.3.1", "known_error": "In our tests on 28 metals, its plasma frequencies missed the measured ones by 13% in the median and were mostly too high, most of all in the magnets Fe and FeSn, at 1.7 and 2.6 times the measured."}, "notes": ["BoltzTraP2 interpolated the bands from 326 irreducible k-points. The sums over the Fermi surface are at 300 K, without spin–orbit coupling. The plasma frequency is Drude's, unscreened. All electrons are taken to have one mean free path λ, which isn't calculated. Correlations that make electrons heavier are left out."], "values": {"plasma_frequency_eV": 1.58, "rms_fermi_velocity_1e5_m_per_s": 2.67, "resistivity_times_mean_free_path_1e-16_ohm_m2": 54.0, "lowest_plasma_frequency_eV": 0.94, "highest_plasma_frequency_eV": 1.98, "resistivity_times_mean_free_path_along_best_axis_1e-16_ohm_m2": 36.5, "resistivity_times_mean_free_path_along_worst_axis_1e-16_ohm_m2": 141}, "structure": {"cell": {"a": 4.557, "b": 11.047, "c": 11.081}, "sites": [["Ca", "2a", 0, 0, 0], ["Ca", "4e", 0.5, 0.2471, 0.0748], ["La", "2a", 0, 0, 0.6534], ["La", "4d", 0, 0.176, 0.3252], ["Ge", "2b", 0.5, 0, 0.2105], ["Ge", "2b", 0.5, 0, 0.442], ["Ge", "4e", 0.5, 0.1165, 0.8249]], "relaxed_in": "r²SCAN", "starting_structure": "a calculated one from the Alexandria database"}, "ground_state": {"method": "r²SCAN", "program": "dft", "energy_above_hull_meV_per_atom": 34, "magnetic_order": "none"}, "notes_on_the_results": {"notes": ["The plasma frequency is 1.98 eV along c, 1.65 along b and 0.94 along a, with a root mean square of 1.58. On their own k-mesh, these sums have 0.37 states per eV and atom at the Fermi level.", "The resistivity times λ is 36.5 × 10⁻¹⁶ Ω m² along c, 47.4 along b and 141 along a, with a harmonic mean of 54.0."]}, "run_times": {"this_property": ["r²SCAN single point with band energies, 5 runs (10 atoms, 168 k-points): from 15 s (bands at 52 k-points) to 42 s (bands at 320 k-points) on 16 vCPUs (AMD EPYC), summing to 2.3 min.", "BoltzTraP2, band interpolation and Boltzmann transport, 3 runs (10 atoms, 6 bands): from 3 s (52 irreducible k-points) to 3 s (326 irreducible k-points) on 4 vCPUs (AMD EPYC), summing to 9 s.", "Together these used 37 vCPU-minutes."]}}